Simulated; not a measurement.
{"formula": "MgNi5Ga4", "space_group": "P4/mmm", "property": "orbital make-up of the electronic states", "method": {"name": "r²SCAN, with Löwdin's projections of the states", "program": "our DFT code", "known_error": "In our tests on 61 crystals, our DFT code and VASP agreed within 0.05 eV on a centre and 1 point on a share nine times in ten, but another choice of orbitals often changes a share by 10 to 60% of itself, and typically moves a centre by 0.1 eV, or by 0.3 for an early metal's d and 0.7 for a metal's p."}, "notes": ["Our DFT code projects the states on free atoms' orbitals, made orthogonal by Löwdin's method, and our own script averages over energy, so counts and shares are approximate.", "A shell's centre is the mean energy of the middle 80% of its filled states, over all its element's atoms, and its marks are the means around their 10% and 90% points. Its count includes its share of the bonds, so a formally empty shell has one too.", "Energies are from the Fermi level, and states are counted down to −12 eV, or −17 for Ga 4s and Ga 4p. A shell may have gaps between its marks, so its centre is a mean and needn't be a level. Weight in a distant band can pull a mark far out, and the centre too.", "Densities of states are of both spins, and are converged to about 5%, except beside narrow peaks and in dips. Those at the Fermi level are averaged over about 0.1 eV, so beside a steep edge they take in its tail.", "The rest of the states lies in shells that aren't named, such as most elements' outer s, or in no orbital, as between the atoms. Most metals' empty p shells aren't projected on, so their neighbours' counts and shares take in part of that weight."], "structure": {"cell": {"a": 2.905, "c": 14.598}, "sites": [["Mg", "1a", 0, 0, 0], ["Ni", "1d", 0.5, 0.5, 0.5], ["Ni", "2h", 0.5, 0.5, 0.1187], ["Ni", "2h", 0.5, 0.5, 0.3077], ["Ga", "2g", 0, 0, 0.2071], ["Ga", "2g", 0, 0, 0.403]], "relaxed_in": "r²SCAN", "starting_structure": "a calculated one from the Alexandria database"}, "values": {"filled_shells": {"Ni 3d": {"electrons_per_atom": 9.0, "centre_eV": -2.09, "lower_mark_eV": -3.7, "upper_mark_eV": -1.0}, "Ga 4s": {"electrons_per_atom": 1.1, "centre_eV": -7.77, "lower_mark_eV": -10.9, "upper_mark_eV": -4.1}, "Ga 4p": {"electrons_per_atom": 2.5, "centre_eV": -4.66, "lower_mark_eV": -9.1, "upper_mark_eV": -1.3}}, "states_at_the_fermi_level_per_eV_per_atom": 0.48, "mean_states_per_eV_per_atom_in_ranges_from_the_fermi_level": {"−1.5 to 0 eV": 0.77, "−0.3 to 0 eV": 0.53, "0 to 0.3 eV": 0.41, "0 to 1.5 eV": 0.28}, "shares_at_the_fermi_level_percent": {"Ni 3d": 61, "Ga 4p": 21, "Ga 4s": 5, "the rest": 13}, "states_at_the_fermi_level_per_eV_per_atom_of_its_element": {"Ni 3d": 0.58, "Ga 4s": 0.054, "Ga 4p": 0.26}}, "ground_state": {"method": "r²SCAN", "program": "our DFT code", "energy_above_hull_meV_per_atom": 47, "magnetic_order": "none"}, "notes_on_the_results": {"notes": ["Within 1.5 eV of the Fermi level the density of states, per eV and atom and averaged over about 0.1 eV, is highest (2.51) at the lower end of that range. Within 1.5 eV of the Fermi level it is lowest (0.19) at the upper end of that range."]}, "run_times": {"this_property": ["Our DFT code, r²SCAN single point with density of states (10 atoms, 432 k-points, 2,645-point k-mesh for the density of states): 20 s on 16 vCPUs (AMD EPYC)."]}}